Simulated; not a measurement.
{"property": "core-level binding energies and their shifts (XPS)", "surface": "Ir(111), with a quarter layer of O in fcc hollows (2×2)", "species": "MoCl5 (molybdenum pentachloride), adsorbed whole. Its Mo is bonded to 1 O of the surface; 2 of its Cl are each bonded to 1 Ir of the surface. Within the slab 2 Ir–O bonds opened.", "structure_from": "r²SCAN+rVV10 in our DFT code relaxed it, after a search with a learned potential. It's the lowest structure found in which the adsorbate stays whole, but the search also met a lower product of a reaction. In that functional it lies at -3.32 eV from the clean slab and the free adsorbate.", "series": ["Core levels after adsorption of compounds of Mo on Ir(111), with a quarter layer of O in fcc hollows (2×2), changing the ligands", "Core levels after adsorption of the compounds MCl5 on Ir(111), with a quarter layer of O in fcc hollows (2×2), changing the central atom M", "Core levels after adsorption of MoCl5 on metals with adsorbed O, changing the metal, with its usual cover of O"], "slab": "The slab was cut from the bulk crystal, with 4 atomic layers. The lowest 2 are held at the bulk's places. Here its cell has 64 Ir, 4 O, Mo and 5 Cl in all, on 1.02 nm², which makes 0.98 of the added species per nm².", "definition": "A binding energy is the energy that takes one electron out of that atom's core shell, with the other electrons relaxed and the nuclei held, as in the main line of an X-ray photoelectron spectrum (XPS). It counts from the Fermi level. For a shift from a gas, the clean face's work function is added. A shift is this line less the other, so that a positive one is a higher binding energy. Its initial-state part is the change in the depth of the shell's Kohn–Sham level without a hole, and its final-state part is the rest, which is negative where the hole is better screened. Satellites, multiplets and vibrations are left out.", "method": "Plane-wave PAW DFT in VASP 6.6.1, in r²SCAN, RPBE and PBEsol, all on that one structure, with a cutoff of 450 eV, real-space projectors, Gaussian smearing of 0.15 eV, a shifted 3×3 mesh, and the Coulomb kernel cut off across the vacuum. The PAW files are Ir, O, Mo_sv and Cl_GW. Each energy is the difference of two self-consistent total energies, with and without the hole (ΔSCF). The hole is spherical and has no spin, and the rest of the core is frozen. The runs are spin-polarised, with a free moment. The electron goes to the Fermi level. Our own classical correction, for a charge and its mirror image with the calculated dipole, takes out the repulsion of the hole's periodic images. Where a run lost the species' moment, it was started again with a moment held at first and then freed, and the lower state is used, unless that start failed or strongly magnetised the slab. Charges are Bader's, from critic2, and count the hole's own. They're only a rough guide to a shift, since a hole makes its atom's basin swell, and the border between two atoms of one element moves easily. So a species' gain of Bader electrons overstates what the hole draws from the slab, most of all where its atom is bonded to the surface. A bond here is a distance within about 0.4 Å of the sum of two covalent radii.", "scale": "The calculation gives only differences, so each functional is made to match one measured line of each element, which no shift depends on: Mo 3d5/2 at 227.9 eV from the Fermi level in molybdenum (as given by the X-Ray Data Booklet); Cl 2p3/2 at 207.39 eV in HCl gas (as given by Beach, 1985); Ir 4f7/2 at 60.8 eV from the Fermi level in iridium (as given by the X-Ray Data Booklet); O 1s at 539.9 eV in H2O gas (as given by Ozaki et al., 2016).", "known_errors": "Our lab check was on faces of metals, clean and with atoms or small molecules. r²SCAN missed 19 measured shifts of the substrate's own top atoms by 0.07 eV on average, or 20% of their mean size (RPBE by 0.06 eV and PBEsol by 0.06 eV), and by 0.1 at most, and had the right sign in 15 of the 15 of 0.2 eV or more. It missed 34 binding energies by 0.20 eV on average, or 0.05% (RPBE by 0.26 eV and PBEsol by 0.27 eV), and by 0.7 at most. In a change of those from one species or surface to another it missed by 0.29 eV, or 23% of the changes' mean size. That met our own marks. It had no case like this one, with such a species on this sort of substrate, so these values' errors may be larger. A transition metal's own line in a compound is less sure: r²SCAN missed 6 measured shifts of Ti, Cr, Fe and Co between gases by 0.45 eV on average, or 18% (HSE06 by 0.30 eV). The scale of Mo is set in a metallic crystal, and carries over to other materials less well. On such scales r²SCAN's binding energies of gases were off from measurements by -0.1 to +0.1 eV for Sn, -1.2 to -0.3 eV for Ti, -1.1 to -0.3 eV for Cr, +0.3 to +0.4 eV for Fe and +0.2 to +0.9 eV for Co (at most 0.3%), and no other element was tested. A distance between such a line and another element's has that error too, and shifts between like compounds should be surer. On the molecules by which we chose the PAW files, r²SCAN's shifts differed on average from those of all-electron PySCF, whose whole core relaxes, by 0.17 eV for Mo (3%; 4 molecules; 0.04 eV in the final-state part alone), 0.09 eV for Cl (3%; 7 molecules; 0.03 eV in the final-state part alone) and 0.03 eV for O (2%; 8 molecules; 0.05 eV in the final-state part alone). No all-electron calculation has tested the frozen core of Ir. In tests on Al, Cu or Ru, a line moved by 0.02 eV on average and 0.07 at most with the holes twice as far apart, at the same coverage (6 holes, in PBEsol); by 0.01 eV on average and 0.02 at most with a finer k-mesh (6 holes, in PBEsol); by 0.04 eV on average and 0.14 at most with a cutoff of 600 eV and exact projectors (6 holes, in r²SCAN). At the top of a tall species the holes' distance moved one by 0.11 eV. No thicker slab of a metal was tested. No shift of a surface species from a free molecule was checked against measurements, and such a one also has the error of the face's vacuum level. The lines are for this coverage, and include the field of the species in the other cells. In three PBEsol tests outside metals, a quarter of the coverage moved a line by 0.14 to 0.37 eV, or 14 to 27% of the species' change to the vacuum level. A line also depends on its structure: bonds 0.02 Å shorter moved one molecule's Hf 4f by 0.22 eV.", "substrate": {"about": "Its own lines are of a hole in a supercell of 64 atoms of the bulk crystal, at the slab's calculated lattice. The scales' crystals have lattices of their own, so even a pure metal's line can differ a little from the one that sets its scale.", "binding_energy_eV": {"Ir 4f7/2": {"r²SCAN": 60.81, "RPBE": 60.81, "PBEsol": 60.81}}, "clean_face's_work_function_eV": {"r²SCAN": 5.71, "RPBE": 5.47, "PBEsol": 5.73}, "work_function_with_the_species_in_r²SCAN_eV": 6.43}, "lines": [{"line": "Mo 3d5/2", "atom": "Mo1", "which_is": "Mo in MoCl5, bonded to 5 Cl, and to O of the surface", "atoms_like_it_with_itself": 1, "bond_lengths_ang": {"Cl": [2.26, 2.26, 2.29, 2.6, 2.62], "surface O": [1.76]}, "height_over_the_clean_face's_outermost_heavy_atom_ang": 2.3, "doubt": "The atom has a moment, so its measured line is split by the hole's spin, and this is only about the mean of those parts.", "binding_energy_eV": {"r²SCAN": 229.56, "RPBE": 229.47, "PBEsol": 229.46}, "shifts": [{"from": "free Mo(CO)6's Mo bonded to 6 C", "eV": {"r²SCAN": 0.43, "RPBE": 0.23, "PBEsol": 0.4}, "initial-state_part_in_r²SCAN_eV": 3.36, "final-state_part_in_r²SCAN_eV": -2.93}], "in_r²SCAN": {"bader_charge_without_and_with_the_hole_e": [2.16, 1.77], "species'_gain_of_bader_electrons_with_the_hole": 1.11, "moment_without_and_with_the_hole_muB": [0.7, 1.35], "correction_for_the_hole's_images_already_included_eV": 0.0}}, {"line": "Cl 2p3/2", "atom": "Cl2", "which_is": "Cl in MoCl5, bonded to Mo, and to Ir of the surface", "atoms_like_it_with_itself": 2, "bond_lengths_ang": {"Mo": [2.6], "surface Ir": [2.36]}, "height_over_the_clean_face's_outermost_heavy_atom_ang": 1.2, "binding_energy_eV": {"r²SCAN": 197.63, "RPBE": 197.8, "PBEsol": 197.92}, "shifts": [{"from": "free HCl's Cl bonded to H", "eV": {"r²SCAN": -4.05, "RPBE": -4.12, "PBEsol": -3.74}, "initial-state_part_in_r²SCAN_eV": 0.32, "final-state_part_in_r²SCAN_eV": -4.37}], "in_r²SCAN": {"bader_charge_without_and_with_the_hole_e": [-0.42, 0.04], "species'_gain_of_bader_electrons_with_the_hole": 0.68, "range_of_the_like_atoms'_initial-state_shifts_from_this_one_eV": [0.0, 0.14], "correction_for_the_hole's_images_already_included_eV": 0.0}}, {"line": "Cl 2p3/2", "atom": "Cl3", "which_is": "Cl in MoCl5, bonded to Mo", "atoms_like_it_with_itself": 1, "bond_lengths_ang": {"Mo": [2.29]}, "height_over_the_clean_face's_outermost_heavy_atom_ang": 3.9, "binding_energy_eV": {"r²SCAN": 197.17, "RPBE": 197.37, "PBEsol": 197.47}, "shifts": [{"from": "free HCl's Cl bonded to H", "eV": {"r²SCAN": -4.5, "RPBE": -4.55, "PBEsol": -4.18}, "initial-state_part_in_r²SCAN_eV": -0.45, "final-state_part_in_r²SCAN_eV": -4.05}], "in_r²SCAN": {"bader_charge_without_and_with_the_hole_e": [-0.46, 0.06], "species'_gain_of_bader_electrons_with_the_hole": 0.86, "correction_for_the_hole's_images_already_included_eV": -0.07}}, {"line": "Cl 2p3/2", "atom": "Cl4", "which_is": "Cl in MoCl5, bonded to Mo", "atoms_like_it_with_itself": 2, "bond_lengths_ang": {"Mo": [2.26]}, "height_over_the_clean_face's_outermost_heavy_atom_ang": 3.2, "binding_energy_eV": {"r²SCAN": 197.35, "RPBE": 197.53, "PBEsol": 197.59}, "shifts": [{"from": "free HCl's Cl bonded to H", "eV": {"r²SCAN": -4.33, "RPBE": -4.39, "PBEsol": -4.06}, "initial-state_part_in_r²SCAN_eV": -0.3, "final-state_part_in_r²SCAN_eV": -4.03}], "in_r²SCAN": {"bader_charge_without_and_with_the_hole_e": [-0.43, 0.07], "species'_gain_of_bader_electrons_with_the_hole": 0.75, "correction_for_the_hole's_images_already_included_eV": -0.06}}, {"line": "Ir 4f7/2", "atom": "Ir5", "which_is": "surface Ir bonded to 9 Ir, and to Cl of the species", "atoms_like_it_with_itself": 2, "bond_lengths_ang": {"Ir": "2.68 to 2.75", "species Cl": [2.36]}, "height_over_the_clean_face's_outermost_heavy_atom_ang": -1.2, "binding_energy_eV": {"r²SCAN": 60.5, "RPBE": 60.5, "PBEsol": 60.51}, "shifts": [{"from": "the substrate's own line", "eV": {"r²SCAN": -0.31, "RPBE": -0.31, "PBEsol": -0.29}, "initial-state_part_in_r²SCAN_eV": -0.35, "final-state_part_in_r²SCAN_eV": 0.04}], "in_r²SCAN": {"bader_charge_without_and_with_the_hole_e": [0.11, -0.06], "range_of_the_like_atoms'_initial-state_shifts_from_this_one_eV": [0.0, 0.22], "correction_for_the_hole's_images_already_included_eV": 0.0}}, {"line": "O 1s", "atom": "O6", "which_is": "surface O bonded to Ir, and to Mo of the species", "atoms_like_it_with_itself": 1, "bond_lengths_ang": {"Ir": [1.97], "species Mo": [1.76]}, "height_over_the_clean_face's_outermost_heavy_atom_ang": 0.8, "binding_energy_eV": {"r²SCAN": 530.18, "RPBE": 530.34, "PBEsol": 530.61}, "in_r²SCAN": {"bader_charge_without_and_with_the_hole_e": [-0.86, -0.64], "correction_for_the_hole's_images_already_included_eV": 0.0}}], "agreement_of_the_functionals": {"shifts_whose_sign_they_agree_on": 5, "shifts_whose_sign_they_disagree_on": 0, "their_mean_span": "0.26 eV, or 9% of the shifts' mean size"}, "clean_face's_top_atoms'_binding_energies_in_r²SCAN_eV": ["O bonded to 3 Ir, 0.0 Å deep: 530.22", "Ir bonded to O and 9 Ir, 1.2 Å deep: 60.71", "Ir bonded to 9 Ir, 1.3 Å deep: 60.08", "Ir bonded to 12 Ir, 3.4 Å deep: 60.88"], "structure": {"about": "In Å, with z along the outward normal. The atoms with lines are numbered, and the rest of the species and the slab's nearest atoms follow.", "cell_ang": [[10.844, 0.0, 0.0], [-5.422, 9.391, 0.0], [0.0, 0.0, 22.0]], "atoms": ["Mo1 0.00 0.00 0.00", "Cl2 -1.61 -1.67 -1.17", "Cl3 0.09 -1.71 1.52", "Cl4 1.67 1.23 0.91", "Ir5 -1.42 -1.60 -3.53", "O6 -0.03 0.75 -1.59", "Cl -1.73 1.11 0.94", "Cl 1.75 -1.53 -1.21", "Ir -0.05 0.76 -3.56", "Ir 1.33 -1.62 -3.55", "Ir -0.06 -0.83 -5.71", "Ir -1.41 -3.16 -5.76", "Ir -2.75 -0.83 -5.76", "Ir -2.84 -3.93 -3.53", "Ir -4.15 -1.67 -3.54", "Ir -0.02 -3.97 -3.55", "Ir -2.76 0.80 -3.55", "O -4.14 -0.05 -2.31", "O -1.43 -4.73 -2.30", "Ir 4.00 -1.58 -3.61", "Ir -1.42 3.07 -3.55", "Ir 1.31 3.07 -3.61", "Ir 2.69 0.78 -3.63", "Ir 2.63 -3.96 -3.55"]}, "run_times": ["the ground state of a slab in VASP, in PBEsol and then RPBE and then r²SCAN (74 atoms): 5,139 s on 16 vCPUs (Intel Xeon).", "the ground state of a slab in VASP, in r²SCAN and then RPBE and then PBEsol (74 atoms): 3,303 s on 16 vCPUs (AMD EPYC).", "a core hole of a slab in VASP, in PBEsol and then RPBE and then r²SCAN, 6 runs (74 atoms): 6,173 to 9,554 s each on 16 vCPUs (AMD EPYC, Intel Xeon).", "a core hole of a slab in VASP, in r²SCAN and then RPBE and then PBEsol (74 atoms): 6,297 s on 16 vCPUs (Intel Xeon)."]}